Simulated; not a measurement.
{"formula": "C5H6OS", "space_group": "P2_1/c", "property": "orbital make-up of the electronic states", "method": {"name": "r²SCAN+rVV10, with Löwdin's projections of the states", "program": "our DFT code", "known_error": "In our tests on 61 crystals, our DFT code and VASP agreed within 0.05 eV on a centre and 1 point on a share nine times in ten, but another choice of orbitals often changes a share by 10 to 60% of itself, and typically moves a centre by 0.1 eV, or by 0.3 for an early metal's d and 0.7 for a metal's p."}, "notes": ["Our DFT code projects the states on free atoms' orbitals, made orthogonal by Löwdin's method, and our own script averages over energy, so counts and shares are approximate.", "A shell's centre is the mean energy of the middle 80% of its filled states, over all its element's atoms, and its marks are the means around their 10% and 90% points. Its count includes its share of the bonds, so a formally empty shell has one too.", "What a shell has below the lowest energy that is counted, as in the 2s bands of N, O and F, is left out, so its count can be short.", "Energies are from the valence-band top, and states are counted down to −12 eV. A shell may have gaps between its marks, so its centre is a mean and needn't be a level. Weight in a distant band can pull a mark far out, and the centre too.", "The shares of the highest filled and the lowest empty state are means over any states that are degenerate with them. Those within 0.3 eV can differ, since a flatter band nearby can outweigh that state.", "The rest of the states lies in shells that aren't named, such as most elements' outer s, or in no orbital, as between the atoms.", "The remaining notes are on the crystal's structure and ground state.", "In a crystal of molecules, the gap in r²SCAN+rVV10 was typically 35 to 45% narrower than by G₀W₀ in our tests."], "structure": {"cell": {"a": 10.909, "b": 7.435, "c": 6.706, "beta": 105.86}, "sites": [["C", "4e", 0.086, -0.0029, 0.3036], ["C", "4e", 0.1363, 0.1185, 0.1951], ["C", "4e", 0.1763, 0.572, 0.9827], ["C", "4e", 0.295, 0.0007, 0.5053], ["C", "4e", 0.3974, 0.6468, 0.3118], ["H", "4e", -0.0133, 0.5419, 0.7586], ["H", "4e", 0.0901, 0.1921, 0.056], ["H", "4e", 0.1546, 0.6704, 0.087], ["H", "4e", 0.331, 0.5924, 0.3927], ["H", "4e", 0.3656, 0.7201, 0.75], ["H", "4e", 0.4929, 0.6559, 0.4161], ["O", "4e", 0.4061, 0.5282, 0.1483], ["S", "4e", 0.2964, 0.152, 0.3094]], "relaxed_in": "r²SCAN+rVV10", "starting_structure": "a measured one from the Crystallography Open Database"}, "values": {"filled_shells": {"C 2p": {"electrons_per_atom": 2.8, "centre_eV": -5.05, "lower_mark_eV": -8.9, "upper_mark_eV": -0.7}, "H 1s": {"electrons_per_atom": 0.6, "centre_eV": -5.96, "lower_mark_eV": -9.2, "upper_mark_eV": -3.3}, "O 2p": {"electrons_per_atom": 4.1, "centre_eV": -5.11, "lower_mark_eV": -8.8, "upper_mark_eV": -1.6}, "S 3p": {"electrons_per_atom": 3.8, "centre_eV": -3.54, "lower_mark_eV": -7.6, "upper_mark_eV": -1.2}}, "shares_within_0.3_eV_of_the_valence_band_top_percent": {"C 2p": 74, "O 2p": 19, "S 3p": 3, "H 1s": 2, "the rest": 2}, "shares_within_0.3_eV_of_the_conduction_band_bottom_percent": {"C 2p": 68, "S 3p": 15, "O 2p": 4, "H 1s": 3, "the rest": 10}, "shares_of_the_highest_filled_state_percent": {"C 2p": 76, "O 2p": 19, "H 1s": 2, "S 3p": 1, "the rest": 2}, "shares_of_the_lowest_empty_state_percent": {"C 2p": 68, "S 3p": 14, "O 2p": 5, "H 1s": 3, "the rest": 10}}, "ground_state": {"method": "r²SCAN+rVV10", "program": "our DFT code", "energy_above_hull_meV_per_atom": 238, "magnetic_order": "none"}, "notes_on_the_results": {"notes": ["The remaining notes are on the crystal's structure and ground state.", "Its volume ends 5% smaller than in the measured structure from which it began. The calculation leaves out thermal and zero-point expansion."]}, "run_times": {"this_property": ["Our DFT code, r²SCAN+rVV10 single point with density of states (52 atoms, 48 k-points, 432-point k-mesh for the density of states): 2.5 min on 16 vCPUs (Intel Xeon)."]}}